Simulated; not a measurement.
{"fragment": "HCN", "formula": "CHN", "face": "Ir(100)", "about": "Part of a network of reactions for the thermal atomic layer deposition of Ir on itself. The slab was cut from the crystal at rev-vdW-DF2's lattice (a = 3.859 Å), and is 7.7 Å thick, with its lowest 60% of atoms held. In rev-vdW-DF2 its surface energy is 22% above that of the lowest face that was tried, (111). In rev-vdW-DF2's tests of this slab with Cl, CO and an adatom, a finer k-mesh than the energies' moved an energy of adsorption by up to 0.009 eV (0.5%), a wider cell (where the site was the same) by 0.02 eV (0.9%), and more held layers by 0.06 eV (3.3%), where the percentages are of those energies' mean size. This face is as it was cut. A real clean Ir(100) takes on a denser, nearly hexagonal top layer, which many adsorbates undo, and which wasn't calculated.", "method": "Plane-wave PAW DFT. rev-vdW-DF2 made the structures and vibrations, from starts that learned potentials proposed, and r²SCAN+rVV10, optB88-vdW and RPBE are single points on those structures. optB88-vdW is close kin to rev-vdW-DF2, so their agreement shows little, and RPBE has no dispersion, so it binds large fragments too weakly. A star marks what is adsorbed. Each fragment is alone in its cell on a clean face, where a film that grows is crowded and rough. Energies are electronic, with no zero-point energy unless they say so. The slab is Ir80, with its lowest 48 atoms held, in a cell of 1.19 nm² by 22.5 Å, with a dipole correction. Its k-mesh is 2×2 shifted for structures and 3×3 shifted for energies, which are extrapolated from a Gaussian smearing of 0.2 eV. Each energy had a search for lower electronic states. rev-vdW-DF2's also tested for a magnet, and the other methods have spin only where it found one. Free molecules and solids were relaxed in rev-vdW-DF2 too, in cells and meshes of their own, and each method has one cutoff for them and the slab. Atoms count as bonded within 1.22 times the sum of their covalent radii plus 0.1 Å, and hollows of different stacking aren't told apart. Wavenumbers are with the slab held still, so by the reduced mass the stretch of a bond to one of its atoms is too low, by up to about half where that atom is much the lighter.", "search": "The learned potential PET-MAD relaxed 40 starts, which were made by docking it at random sites. It then tried 16 changes to the lowest. Another learned potential relaxed 96 more starts. DFT relaxed 2 of the proposed structures.", "known_errors": ["Against 9 binding energies of H, O and small molecules on Ru, Rh and Ir, derived from measurements, the mean absolute error was 0.33 eV (29% of the mean size) in rev-vdW-DF2, 0.49 (43%) in r²SCAN+rVV10, 0.33 (29%) in optB88-vdW and 0.29 (25%) in RPBE. In rev-vdW-DF2, all of them were too strong. RPBE's error is mostly that of NH₃ and two alkanes, which it binds too weakly or not at all. In rev-vdW-DF2, 7 differences between them of over 0.2 eV (0.61 on average) were 25% off, and 100% had the right sign. So rev-vdW-DF2 missed our pass mark (0.2 eV and 25%, with differences under 50% off and 85% right in sign). Trends between faces are barely tested. No measured case had a halogen, a precursor or a large ligand, or was on Mo or a compound.", "A random 75 early fragments were searched again, about three times as hard and from another seed. In rev-vdW-DF2 that found a state over 0.1 eV lower (3% of a mean formation energy) in 6 of them, by at most 0.8 eV. The larger ones among them had had about 50 to 65 starts on PET-MAD, where later ones have 112."], "adsorption_energy_eV": {"reaction": "HCN(g) → HCN*", "rev-vdW-DF2": -2.28, "r²SCAN+rVV10": -2.52, "optB88-vdW": -2.14, "RPBE": -1.49, "range": "1.03 eV, 49% of their mean size (0.38 eV without RPBE)", "signs": "agree"}, "formation_energy_eV": {"reaction": "CH4(g) + NH3(g) → HCN* + 3 H2(g)", "rev-vdW-DF2": 0.93, "r²SCAN+rVV10": 1.07, "optB88-vdW": 0.96, "RPBE": 1.72, "range": "0.79 eV, 68% of their mean size (0.14 eV without RPBE)", "signs": "agree"}, "desorption": {"about": "Whole, by detailed balance with an ideal gas, assuming that every collision sticks with no barrier, on 15 sites a nm². It may react sooner. The adsorbate's atoms vibrate harmonically on a rigid slab, with imaginary modes and those under 50 cm⁻¹ raised to that, which understates the entropy of what is loosely bound.", "°C": [200, 300, 400], "rev-vdW-DF2_zero_point_change_on_adsorbing_eV": 0.06, "free_energy_of_adsorption_at_10_Pa_eV": {"rev-vdW-DF2": [-1.01, -0.75, -0.49], "r²SCAN+rVV10": [-1.25, -0.98, -0.72], "optB88-vdW": [-0.87, -0.6, -0.34], "RPBE": [-0.21, 0.05, 0.31]}, "log10_rate_constant_per_s": {"rev-vdW-DF2": [-6.6, -2.4, 0.5], "r²SCAN+rVV10": [-9.1, -4.5, -1.3], "optB88-vdW": [-5.0, -1.2, 1.6], "RPBE": [1.9, 4.6, 6.4], "range": [11.0, 9.1, 7.7], "range_without_RPBE": [4.1, 3.3, 2.9]}}, "in_rev-vdW-DF2": {"bonded": "C to 2 Ir; N to 2 Ir", "bonds_to_the_slab_Å": {"C1–Ir(s)": [2.1, 2.1], "N3–Ir(s)": [1.98, 1.98]}, "own_bonds_Å": {"C1–H2": 1.1, "C1–N3": 1.39}, "bader_charge_e": -0.62, "bader_charges_e": {"C1": 0.15, "H2": 0.1, "N3": -0.88}, "work_function_eV": {"clean": 5.81, "with_it": 5.61}, "d_band_centre_of_the_bonded_atoms_when_clean_eV": -2.02, "largest_move_of_a_slab_atom_Å": 0.13, "wavenumbers_cm-1": "294 363 433 489 556 687 1023 1092 2978", "poses_and_their_eV_above_it_on_the_structures_mesh": [["C to 2 Ir; N to 2 Ir", 0.0], ["C to 2 Ir; N to 2 Ir", 0.32]], "structure_Å": "C1 0.00 0.00 1.47; H2 0.00 -0.41 2.49; N3 0.00 1.38 1.34; Ir(s) -1.36 -0.76 0.07; Ir(s) 1.36 -0.76 0.07; Ir(s) -1.43 2.00 0.11; Ir(s) 1.43 2.00 0.11"}, "run_times": ["a search for a fragment's poses with the learned potential PET-MAD (83 atoms): 214 s on 16 vCPUs (Intel Xeon).", "relaxations with a learned potential, and not DFT (83 atoms): 10 s on one shared H100.", "rev-vdW-DF2 relaxation of a slab, 3 runs (80 to 83 atoms): 58 to 196 s each on 16 vCPUs (AMD EPYC, Intel Xeon).", "rev-vdW-DF2 single point on a slab, with a search for lower electronic states, 3 runs (80 to 83 atoms): 42 to 449 s each on 16 vCPUs (AMD EPYC).", "r²SCAN+rVV10 single point on a slab, with a search for lower electronic states, 2 runs (80 to 83 atoms): 184 to 388 s each on 16 vCPUs (AMD EPYC, Intel Xeon).", "optB88-vdW single point on a slab, with a search for lower electronic states, 2 runs (80 to 83 atoms): 57 to 99 s each on 16 vCPUs (AMD EPYC, Intel Xeon).", "RPBE single point on a slab, with a search for lower electronic states, 2 runs (80 to 83 atoms): 84 to 127 s each on 16 vCPUs (Intel Xeon).", "rev-vdW-DF2 force constants of an adsorbate by finite differences in the DFT code (83 atoms): 473 s on 16 vCPUs (Intel Xeon)."]}